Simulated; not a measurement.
{"formula": "Si", "space_group": "Pm-3n", "property": "surface energy and band edges", "of": {"face": "(1 1 0)", "terminations": ["2 Si, with 2 Si at 0.43 Å, Si at 0.84 Å and Si at 1.38 Å beneath it as cut", "Si, with Si at 0.43 Å and 2 Si at 0.96 Å beneath it as cut"]}, "method": {"name": "r²SCAN on a slab, with HSE06 for the band edges that are marked so", "program": "dft", "known_error": "In our tests on ten faces, ionisation energies were on average 0.4 eV off in HSE06 and 0.8 in r²SCAN, and up to 1.1 and 1.7 too low (MgO), and seven faces' affinities 0.3 and 0.4 eV off on average, and up to 0.9 and 1.2; the surface energy is untested."}, "notes": ["The band edges are the crystal's own, and leave out the face's states in the gap, which either side may hold.", "The cut breaks 8.2 Si–Si (2.36 to 2.39 Å) bonds per nm², for the two new faces together.", "The slab's two sides differ, so its energy and stress are their means, and any pair of numbers is in the order of the terminations.", "The slab is bare and stoichiometric. A learned potential (PET-OMat) chose its cut and starting positions, from which r²SCAN relaxed it, with its middle held. A reconstruction may have been missed.", "The remaining notes are on the crystal's structure and ground state.", "The gap in r²SCAN is typically 20 to 30% too narrow, by our tests."], "caution": "Some of these results are doubtful; see the notes after them.", "values": {"mean_surface_energy_J_per_m2": 1.3, "ionisation_energy_eV": [5.35, 5.64], "electron_affinity_eV": [3.93, 4.22], "ionisation_energy_hse06_eV": [5.43, 5.9], "electron_affinity_hse06_eV": [3.55, 4.02], "filled_surface_states_above_valence_top_eV": 0.72, "empty_surface_states_below_conduction_bottom_eV": 0.57, "mean_tensile_surface_stress_averaged_over_directions_N_per_m": -0.2, "outer_atoms_move_out_from_slab_middle_A": [{"Si": -0.28}, {"Si": -0.49}]}, "measured": ["Measured on Si (diamond, Fd-3m): electron affinity 4.15 eV (300 K).", "Measured on Si (Fd-3m): electron affinity 4.05 eV (bulk).", "Measured on Si (cubic, Fd-3m): electron affinity 4.05 eV.", "Measured on Si (diamond, Fd-3m): electron affinity 4.01 eV (300 K).", "Measured on Si (Fd-3m): ionisation energy 5.3 eV (single crystal, (110) face, clean reconstructed surface).", "Measured on Si (Fd-3m): surface energy 1.81 J/m² (single crystal, (110) face, double cantilever beam)."], "structure": {"cell": {"a": 10.188}, "sites": [["Si", "6c", 0.25, 0, 0.5], ["Si", "16i", 0.1837, 0.1837, 0.1837], ["Si", "24k", 0, 0.3079, 0.1172]], "relaxed_in": "r²SCAN", "starting_structure": "a calculated one from the Alexandria database", "slab": {"atoms": 138, "thickness_A": 21.6, "surface_cell": {"a": 10.19, "b": 14.41, "gamma": 90.0}}}, "ground_state": {"method": "r²SCAN", "program": "dft", "energy_above_hull_meV_per_atom": 93, "magnetic_order": "none"}, "notes_on_the_results": {"notes": ["The slab has a gap of at most 0.2 eV, because its faces have states of their own or charge passes between them. Moments or a larger reconstruction could widen the gap and lower the energy.", "The face's states suggest that broken Si–Si bonds are left dangling, and a face that rebonds can have a far lower energy and other band edges.", "HSE06 was run on a mesh that is coarse for a slab with no gap, so its band edges are less sure.", "Another cut of this face gives 1.29 J/m².", "The remaining notes are on the crystal's structure and ground state.", "Another structure of this formula, a measured one (COD 4104917) in space group Fd-3m, lies 93 meV per atom below the crystal."]}, "run_times": {"this_property": ["The learned potential PET-OMat, first guess at the structure, which DFT may not use (46 atoms): 8 s on 4 vCPUs (Intel Xeon).", "The learned potential PET-OMat, screening and relaxations of candidate slabs, 4 runs: from 1.8 min (at most 128 atoms, 3 faces) to 7.4 min (at most 200 atoms, 4 faces) on 16 vCPUs, summing to 13 min.", "r²SCAN relaxation in a fixed cell, 16 runs (cell with vacuum): from 21 s (46 atoms, 4 k-points, 10 steps) to 6.2 min (230 atoms, 9 k-points, 7 steps) on 16 vCPUs, summing to 33 min.", "r²SCAN single point, 26 runs: from 9 s (46 atoms, 36 k-points) to 6.5 min (230 atoms, 16 k-points, cell with vacuum) on 16 vCPUs, summing to 37 min.", "r²SCAN single point, 3 runs (46 atoms): from 15 s (12 k-points) to 34 s (4 k-points, cell with vacuum) on 4 vCPUs, summing to 68 s.", "r²SCAN single point with band energies, 6 runs: from 5 s (46 atoms, 3×3×3 k-mesh, bands at 1 k-point) to 11 min (230 atoms, 4 k-points, bands at 14 k-points, cell with vacuum) on 16 vCPUs, summing to 27 min.", "r²SCAN single point with band energies (46 atoms, 2×2×2 k-mesh, bands at 1 k-point): 12 s on 4 vCPUs (AMD EPYC).", "HSE06 single point with band energies (46 atoms, 3×3×3 k-mesh, bands at 3 k-points): 49 s on 32 vCPUs (Intel Xeon).", "HSE06 single point, 6 runs (cell with vacuum): from 59 s (46 atoms, 4 k-points) to 9.5 min (138 atoms, 4 k-points) on 16 vCPUs, summing to 21 min.", "Together these used 35 vCPU-hours.", "These runs were for 6 cuts of its faces together."]}}